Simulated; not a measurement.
{"fragment": "H", "formula": "H", "covered_by": "F*, 20 in the cell, or 14.8 a nm²", "face": "Mo₃Si(110)", "about": "Part of a network of reactions for the thermal atomic layer deposition of Mo3Si on itself. The slab was cut from the crystal at rev-vdW-DF2's lattice (a = 4.891 Å), and is 6.7 Å thick, with its lowest 44% of atoms held and Si outermost. In rev-vdW-DF2 it had the lowest surface energy of 15 endings of 5 low-index faces that aren't polar, each in its smallest cell, at chemical potentials midway between those of the film's equilibria with its two neighbouring solids. In rev-vdW-DF2's tests of this slab with Cl, CO and an adatom, a finer k-mesh than the energies' moved an energy of adsorption by up to 0.008 eV (0.5%), a wider cell (where the site was the same) by 0.005 eV (0.3%), and more held layers by 0.05 eV (3.1%), where the percentages are of those energies' mean size.", "method": "Plane-wave PAW DFT in our DFT code. rev-vdW-DF2 made the structures and vibrations, from starts that learned potentials proposed, and r²SCAN+rVV10, optB88-vdW and RPBE are single points on those structures. optB88-vdW is close kin to rev-vdW-DF2, so their agreement shows little. RPBE has no dispersion, so it binds large fragments too weakly, to the slab and to each other. A star marks what is adsorbed. Energies are electronic, with no zero-point energy unless they say so. PET-MAD ran with D3 dispersion. The slab is Mo48Si24, with its lowest 32 atoms held, in a cell of 1.35 nm² by 22.5 Å, with a dipole correction. Its k-mesh is 2×2 shifted for structures and 3×3 shifted for energies, which are extrapolated from a Gaussian smearing of 0.2 eV. Each energy had a search for lower electronic states. rev-vdW-DF2's also tested for a magnet, and the other methods have spin only where it found one. In a bond or a structure the slab's atoms are marked (s) and the layer's (l), and z is from the slab's highest atom under the layer alone. Atoms count as bonded within 1.22 times the sum of their covalent radii plus 0.1 Å, and hollows of different stacking aren't told apart. Wavenumbers are with the slab held still, so by the reduced mass the stretch of a bond to one of its atoms is too low, by up to about half where that atom is much the lighter. The layer is held still too, so the stretch of a heavy atom's bond to one of its light atoms can be several times too low. The layer's copies are spectators, and whatever the equation names is added to them. Every structure has that same count, which stay whole on the slab but are arranged anew, and its energy is taken against the layer alone, as its own search arranged it, which needn't be the lowest way. What is added can squeeze the spectators into the rest of a small cell, which can cost more than on a wide face at this coverage. Only a metal atom that is added, bare or in a complex, may bond to spectators, and not if one of its ligands is their like. Any other bond to one counts as another species, and so as another step. Whether such a layer would form, or last at a process's temperature, isn't tested here.", "the_layer_alone_in_rev-vdW-DF2": {"copies_by_their_bonds": {"F to 1 Mo and 1 Si": 13, "F to 1 Si": 7}, "it_rebuilds_the_face": "It moves atoms of the slab by up to about 1.2 Å."}, "known_errors": ["Against 9 binding energies of H, O and small molecules on Ru, Rh and Ir, derived from measurements, the mean absolute error was 0.33 eV (29% of the mean size) in rev-vdW-DF2, 0.49 (43%) in r²SCAN+rVV10, 0.33 (29%) in optB88-vdW and 0.29 (25%) in RPBE. In rev-vdW-DF2, all of them were too strong. RPBE's error is mostly that of NH₃ and two alkanes, which it binds too weakly or not at all. In rev-vdW-DF2, 7 differences between them of over 0.2 eV (0.61 on average) were 25% off, and 100% had the right sign. So rev-vdW-DF2 missed our pass mark (0.2 eV and 25%, with differences under 50% off and 85% right in sign). Trends between faces are barely tested. No measured case had a halogen, a precursor or a large ligand, or was on Mo or a compound.", "That check is of clean faces. Among spectators only two values were checked, water's binding among O on Ru and CO's barrier to burning among O on Rh (with 0.44 of a layer, against the measured 0.5), and the mean absolute error was 0.18 eV (20% of the mean size) in rev-vdW-DF2, 0.33 (37%) in r²SCAN+rVV10, 0.18 (21%) in optB88-vdW and 0.27 (30%) in RPBE. These are too few for a pass.", "A lower arrangement may exist. A fragment that is no step's reactant has seldom had such a start.", "Of 161 random states and tops on covered faces, a search twice as long from another seed found one lower by over 0.1 eV for 29 (18%), by 1.12 eV at most, and only a higher one for 25. It found one for 1 of the 2 that had none.", "In 14 random cases with no spin in the narrower cells, VASP's r²SCAN+rVV10 gave the saddles' heights over their two ends within 0.008 eV of this program's on average (1.0% of their mean size), and 0.04 eV at worst."], "search": "The learned potential PET-MAD relaxed 120 starts, and then 64 changes to the lowest. Some were set aside, as one of the slab's atoms left its site (5 starts); it bonded to a spectator (4 starts); a spectator rose out of contact with the slab (2 starts). Another learned potential relaxed the lowest again. DFT relaxed 5 of the proposed structures.", "reaction": "0.5 H2(g) → H*", "its_energy_eV": {"covered": {"rev-vdW-DF2": -0.25, "r²SCAN+rVV10": -0.33, "optB88-vdW": -0.19, "RPBE": -0.08, "range": "0.25 eV, 118% of their mean size (0.14 eV without RPBE)", "signs": "agree"}, "clean": {"rev-vdW-DF2": -0.09, "r²SCAN+rVV10": -0.14, "optB88-vdW": -0.02, "RPBE": 0.07}}, "rise_from_the_clean_face_eV": {"rev-vdW-DF2": -0.16, "r²SCAN+rVV10": -0.19, "optB88-vdW": -0.16, "RPBE": -0.14, "range": "0.05 eV, 31% of their mean size (0.03 eV without RPBE)", "signs": "agree"}, "in_rev-vdW-DF2": {"bonded": "H to 2 Mo", "bonded_on_the_clean_face": "H to 3 Mo", "bonds_to_the_slab_Å": {"H1–Mo(s)": [1.88, 1.89]}, "bader_charge_e": -0.34, "work_function_eV": {"the_layer_alone": 6.33, "with_it": 6.29}, "wavenumbers_cm-1": "192 1241 1279", "to_the_nearest_spectators_Å": ["H1–F(l) 2.58", "H1–F(l) 2.67", "H1–F(l) 2.70"], "structure_Å": "H1 0.00 0.00 -0.14; Mo(s) 0.49 -1.35 -1.37; Mo(s) -0.37 1.38 -1.37; F(l) -2.17 -0.82 0.98; F(l) 2.27 0.86 0.98; F(l) -1.10 2.37 0.54"}, "notes_on_the_results": {"doubts": ["H*, with the layer, moves an atom of the slab by about 1.16 Å, so it doesn't simply lie on the face as that was cut."]}, "run_times": ["a search for a fragment's layers with the learned potential PET-MAD (104 atoms): 5,550 s on 16 vCPUs (AMD EPYC).", "anneals by molecular dynamics, and relaxations with a learned potential, and not DFT (92 atoms): 136 s on one shared H100.", "relaxations with a learned potential, and not DFT, 2 runs (92 to 93 atoms): 2 to 4 s each on one shared H100.", "rev-vdW-DF2 relaxation of a slab in our DFT code, 10 runs (92 to 93 atoms): 78 to 214 s each on 16 vCPUs (AMD EPYC, Intel Xeon).", "rev-vdW-DF2 single point on a slab in our DFT code, with a search for lower electronic states, 5 runs (92 to 93 atoms): 24 to 407 s each on 16 vCPUs (AMD EPYC, Intel Xeon).", "a search for a fragment's poses with the learned potential PET-MAD (73 atoms): 51 s on 16 vCPUs (AMD EPYC).", "a search for a fragment's poses among spectators with the learned potential PET-MAD (93 atoms): 1,040 s on 16 vCPUs (AMD EPYC).", "r²SCAN+rVV10 single point on a slab in our DFT code, with a search for lower electronic states, 3 runs (92 to 93 atoms): 138 to 704 s each on 16 vCPUs (AMD EPYC, Intel Xeon).", "optB88-vdW single point on a slab in our DFT code, with a search for lower electronic states, 3 runs (92 to 93 atoms): 63 to 87 s each on 16 vCPUs (AMD EPYC).", "RPBE single point on a slab in our DFT code, with a search for lower electronic states, 3 runs (92 to 93 atoms): 35 to 63 s each on 16 vCPUs (AMD EPYC).", "rev-vdW-DF2 force constants of an adsorbate by finite differences in our DFT code (93 atoms): 96 s on 16 vCPUs (AMD EPYC)."]}